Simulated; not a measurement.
{"formula": "KBH4", "space_group": "P4_2/nmc", "property": "point defect", "of": {"defect": "Sr on K's site"}, "method": {"name": "DD-RSH-CAM supercell at one k-point, with the atoms held where r²SCAN left them after a search in PBEsol, and corrected for its size", "program": "VASP 6.6.1, with our DFT code for the band gap and the permittivities, and pydefect 0.10.1 for the correction", "known_error": "Seventeen donors' levels were 0.19 eV from measured ones on average, but the six deeper than 0.1 eV were 0.4 off and the worst 1.7."}, "notes": ["Charges from +1 to −1 were calculated, in a supercell of 96 atoms whose images lie 11.4 Å apart. There, at one mean-value k-point, away from Γ, VASP relaxed eleven defect structures with PBEsol, and then, with r²SCAN, the best at each charge that the defect held. A relaxation stops, often at its first step in the second functional, once it is predicted to gain under 4 meV more in the first or 8 meV in the second, and that gain is counted. One that runs out of steps may have up to 50 meV left. The size correction (after Kumagai and Oba) uses a static permittivity of 4.2 to 4.6 by axis.", "The remaining notes are on the crystal's structure and ground state.", "The gap in r²SCAN is typically 20 to 30% too narrow, by our tests."], "caution": "Some of these results are doubtful; see the notes after them.", "values": {"stable_charges": null, "transition_levels": null}, "structure": {"origin_choice": 2, "cell": {"a": 4.676, "c": 6.555}, "sites": [["K", "2a", 0.75, 0.25, 0.75], ["B", "2b", 0.75, 0.25, 0.25], ["H", "8g", 0.25, 0.5362, 0.6423]], "relaxed_in": "r²SCAN", "starting_structure": "a measured one, of the deuterated compound, from the Crystallography Open Database"}, "ground_state": {"method": "r²SCAN", "program": "our DFT code", "energy_above_hull_meV_per_atom": 0, "magnetic_order": "none"}, "notes_on_the_results": {"notes": ["VASP then ran DD-RSH-CAM on three of the defect's structures and on the perfect cell, with the atoms held. Those are the states that were stable in r²SCAN or might become so, and the hybrid hasn't tested any other charge. The valence-band top is the perfect cell's highest level, moved by r²SCAN's step from its k-point to the true top, and the gap of 10.0 eV is DD-RSH-CAM's by our DFT code. DD-RSH-CAM's share of exact exchange falls from 100% at short range to 44% at long range, which is the inverse of the crystal's electronic permittivity, and is half way between at 0.4 Å.", "Its levels in DD-RSH-CAM aren't settled, since at a charge of 0 and −1 a carrier has a wide orbital, which in so small a cell gains up to 0.7 eV too much by exchange with itself.", "Counting from the valence-band top, the study from r²SCAN's energies, in HSE06's gap of 7.4 eV, has (+1/0) at 6.80 eV. That puts (+1/0) 0.60 eV below HSE06's conduction-band bottom.", "These further numbers aren't settled. By DD-RSH-CAM's own states, at +1, 0 and −1, (+1/0) lies 1.36 eV below the conduction-band bottom, and (0/−1) lies 0.49 eV below the conduction-band bottom. The energy of so spread an electron depends on the cell. At its one k-point, the perfect crystal's lowest empty level lies 0.01 eV above the conduction-band bottom, and the electron gains up to 0.74 eV by exchange with itself."]}, "run_times": {"this_property": ["Our DFT code, r²SCAN DFPT permittivity and Born charges with their ground state (12 atoms, 64 k-points, further k-points of its own for the field's response): 12 s on 4 vCPUs (AMD EPYC).", "Our DFT code, RPA@r²SCAN dielectric matrix at one q-point with its ground state (12 atoms, 4 k-points, 1,287 empty bands, 150 eV screening cutoff): 13 s on 16 vCPUs (AMD EPYC).", "Our DFT code, DD-RSH-CAM single point (12 atoms, 32 k-points): 11 s on 16 vCPUs (AMD EPYC).", "Our DFT code, DD-RSH-CAM's screened stand-in single point with band energies (12 atoms, 32 k-points, bands at 2 k-points): 18 s on 16 vCPUs (AMD EPYC).", "Our DFT code, r²SCAN single point (12 atoms, 64 k-points): 6 s on 4 vCPUs (AMD EPYC).", "Our DFT code, HSE06 single point with band energies (12 atoms, 32 k-points, bands at 2 k-points): 12 s on 16 vCPUs (AMD EPYC).", "Our DFT code, r²SCAN single point with band energies (12 atoms, 180 k-points, bands at 4 k-points): 8 s on 4 vCPUs (AMD EPYC).", "Our DFT code, r²SCAN DFPT Γ-point phonons, permittivity and Born charges with their ground state (12 atoms, 64 k-points, further k-points of its own for the field's response): 12 s on 16 vCPUs (AMD EPYC).", "pydefect, finite-size charge corrections, 14 runs: 2 s each on 4 vCPUs, summing to 28 s.", "Its runs, timed or not, include those on the perfect crystal, and the semilocal search for the defect's structures."]}}